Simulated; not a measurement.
{"formula": "Mg2Rh2In", "space_group": "Immm", "property": "electric field gradients and quadrupole couplings", "method": {"name": "r²SCAN", "program": "dft", "known_error": "In our tests on 74 crystals, 83 quadrupole couplings of various elements lay typically 10% from the measured ones, and within 25% four times in five, though small ones can be far off."}, "notes": ["The gradients are for atoms at rest. Vzz is the tensor's principal value of largest size. A coupling is the size of eQVzz/h, for the isotope's tabulated quadrupole moment Q (Stone, IAEA, INDC(NDS)-0833, 2021).", "Spin–orbit coupling is left out, which can move the gradients at and beside In. In our tests it moved some heavy elements' by next to nothing, and Bi's in Bi₂Se₃ by over half."], "caution": "Some of these results are doubtful; see the notes after them.", "values": {"sites": {"Mg": {"Vzz_1e21_V_per_m2": -1.43, "asymmetry": 0.39, "isotope": "25Mg", "quadrupole_coupling_size_MHz": 6.88, "highest_NQR_line_MHz": 2.01}, "Rh": {"Vzz_1e21_V_per_m2": -9.59, "asymmetry": 0.07}, "In": {"Vzz_1e21_V_per_m2": 25.6, "asymmetry": 0.75, "Vzz_axis": "along c", "isotope": "115In", "quadrupole_coupling_size_MHz": 478, "highest_NQR_line_MHz": 75.9}}}, "structure": {"cell": {"a": 4.147, "b": 5.826, "c": 7.354}, "sites": [["Mg", "4i", 0, 0, 0.3012], ["Rh", "4g", 0, 0.279, 0], ["In", "2b", 0, 0.5, 0.5]], "relaxed_in": "r²SCAN", "starting_structure": "a guess, made by putting other elements into a known structure and scaling its cell"}, "ground_state": {"method": "r²SCAN", "program": "dft", "energy_above_hull_meV_per_atom": 114, "magnetic_order": "none"}, "notes_on_the_results": {"notes": ["By Löwdin's projections, In's p orbital along the axis of Vzz holds 0.76 electrons, and the two across it 0.91 each on average. These counts move charge from anions to cations, so they compare only between sites with like neighbours, and to about 0.03 electron. In our tests an imbalance of under 0.2 electron followed the gradient poorly.", "At Mg and Rh, a coarser mesh of k-points may change the gradient by up to a quarter, or by 0.04 × 10²¹ V/m² where it is small.", "The remaining notes are on the crystal's structure and ground state.", "The crystal's relaxation moved far from the starting structure."]}, "run_times": {"this_property": ["r²SCAN single point with electric field gradients (5 atoms, 4,800 k-points): 17 s on 16 vCPUs (AMD EPYC).", "r²SCAN single point with electric field gradients (5 atoms, 2,025 k-points): 22 s on 4 vCPUs (AMD EPYC).", "r²SCAN single point (5 atoms, 1,152 k-points): 22 s on 4 vCPUs (AMD EPYC).", "Together these used 7.5 vCPU-minutes."]}}